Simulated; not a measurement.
{"formula": "Cu2MgSiSe2S2", "space_group": "Fmm2", "property": "point defect", "of": {"defect": "N on Se's site"}, "method": {"name": "DD-RSH-CAM supercell at one k-point, with the atoms held where r²SCAN left them after a search in PBEsol, and corrected for its size", "program": "VASP 6.6.1, with our DFT code for the band gap and the permittivities, and pydefect 0.10.1 for the correction", "known_error": "Four deep acceptors' levels were 0.4 to 1.2 eV deeper than measured."}, "notes": ["Charges from +1 to −1 were calculated, in a supercell of 48 atoms whose images lie 10.2 Å apart. There, at one mean-value k-point, away from Γ, VASP relaxed nine defect structures with PBEsol, and then, with r²SCAN, the best at each charge that the defect held. A relaxation stops, often at its first step in the second functional, once it is predicted to gain under 4 meV more in the first or 8 meV in the second, and that gain is counted. One that runs out of steps may have up to 50 meV left. The size correction (after Kumagai and Oba) uses a static permittivity of 8.5 to 8.9 by axis.", "Only the nearest neighbours are listed, so longer bonds may be left out.", "The remaining notes are on the crystal's structure and ground state.", "r²SCAN puts Cu's and Ag's filled d levels too high, so such a compound's gap is typically 0.6 to 1.1 eV too narrow, and can close."], "caution": "Some of these results are doubtful; see the notes after them.", "values": {"host_band_gap_eV": 3.0, "stable_charges": [0, -1], "further_charges_may_be_stable": true, "transition_levels": [{"charges": "0/-1", "above_valence_band_eV": 1.2, "below_conduction_band_eV": 1.8}]}, "structure": {"cell": {"a": 7.811, "b": 7.832, "c": 10.548}, "sites": [["Cu", "8b", 0.25, 0.25, 0], ["Mg", "4a", 0, 0, 0.2234], ["Si", "4a", 0, 0, 0.7328], ["Se", "8c", 0, 0.2318, 0.864], ["S", "8d", 0.2214, 0, 0.6101]], "relaxed_in": "r²SCAN", "starting_structure": "a calculated one from the Open Quantum Materials Database"}, "ground_state": {"method": "r²SCAN", "program": "our DFT code", "energy_above_hull_meV_per_atom": 25, "magnetic_order": "none"}, "notes_on_the_results": {"notes": ["VASP then ran DD-RSH-CAM on three of the defect's structures and on the perfect cell, with the atoms held. Those are the states that were stable in r²SCAN or might become so, and the hybrid hasn't tested any other charge. The valence-band top is the perfect cell's highest level, moved by r²SCAN's step from its k-point to the true top, and the gap of 3.0 eV is DD-RSH-CAM's by our DFT code. DD-RSH-CAM's share of exact exchange falls from 100% at short range to 15% at long range, which is the inverse of the crystal's electronic permittivity, and is half way between at 0.4 Å. In our tests DD-RSH-CAM gives Cu₂O its measured gap, but makes those of CuCl, CuBr and CuI 0.5 to 0.8 eV too wide.", "As the Fermi level rises through the gap, the defect's charge goes from 0 to −1. (0/−1) lies 1.20 eV above the valence-band top and 1.80 eV below the conduction-band bottom. No positive state was found to be stable in the gap (but no starting structure put a second hole into the first one's distortion).", "Counting from the valence-band top, the study from r²SCAN's energies, in HSE06's gap of 2.4 eV, has (0/−1) at 0.66 eV. That puts (0/−1) 1.75 eV below HSE06's conduction-band bottom. That study's energy at a charge of 0 isn't plain r²SCAN's, whose self-interaction tends to spread a carrier. The trapped hole's energy is taken from its orbital, as calculated in the same structure without that carrier.", "At a charge of −1, it has 1 Si at 1.68 Å, 2 Cu at 1.99 Å and 1 Mg at 2.04 Å, where Se had 1 Si at 2.28 Å, 2 Cu at 2.43 Å and 1 Mg at 2.57 Å, and lies 0.3 Å off the site. At a charge of 0, with one unpaired electron and 75% of the atoms' spin on one Cu, it has 1 Si at 1.71 Å, 2 Cu at 1.94 Å and 1 Mg at 2.09 Å, where Se had 1 Si at 2.28 Å, 2 Cu at 2.43 Å and 1 Mg at 2.57 Å, and lies 0.4 Å off the site, and 2 Cu atoms have moved 0.8 Å towards the defect's site.", "At a charge of −1, DD-RSH-CAM leaves a force of 0.9 eV/Å, net of any in the perfect cell, on an atom, so that state might gain up to some tenths of an eV by relaxing. With self-interaction taken out, the study in r²SCAN traps a hole 0.66 eV from the valence-band top, at a charge of 0. Methods can differ by half an eV or more on such a carrier, even on one structure."]}, "run_times": {"this_property": ["Our DFT code, r²SCAN DFPT permittivity and Born charges with their ground state (8 atoms, 96 k-points, further k-points of its own for the field's response): 27 s on 16 vCPUs (AMD EPYC).", "Our DFT code, RPA@r²SCAN dielectric matrix at one q-point with its ground state (8 atoms, 4 k-points, 673 empty bands, 150 eV screening cutoff): 20 s on 16 vCPUs (AMD EPYC).", "Our DFT code, DD-RSH-CAM single point (8 atoms, 4×4×4 k-mesh): 44 s on 16 vCPUs (AMD EPYC).", "Our DFT code, DD-RSH-CAM's screened stand-in single point with band energies (8 atoms, 4×4×4 k-mesh, bands at 3 k-points): 67 s on 16 vCPUs (AMD EPYC).", "Our DFT code, r²SCAN single point (8 atoms, 4×4×4 k-mesh): 8 s on 4 vCPUs (AMD EPYC).", "Our DFT code, HSE06 single point with band energies (8 atoms, 4×4×4 k-mesh, bands at 3 k-points): 46 s on 16 vCPUs (AMD EPYC).", "Our DFT code, r²SCAN single point with band energies (8 atoms, 128 k-points, bands at 4 k-points): 9 s on 4 vCPUs (AMD EPYC).", "Our DFT code, r²SCAN DFPT Γ-point phonons, permittivity and Born charges with their ground state (8 atoms, 96 k-points, further k-points of its own for the field's response): 42 s on 16 vCPUs (AMD EPYC).", "pydefect, finite-size charge corrections, 13 runs: 2 to 3 s each on 4 vCPUs (AMD EPYC), summing to 35 s.", "Its runs, timed or not, include those on the perfect crystal, and the semilocal search for the defect's structures."]}}